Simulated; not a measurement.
{"formula": "BiB2O4F", "space_group": "P3_2", "property": "point defect", "of": {"defect": "F vacancy"}, "method": {"name": "r²SCAN supercell at one k-point, searched from several starting structures in PBEsol, corrected for its size, and set against HSE06's band edges", "program": "VASP 6.6.1, with our DFT code for the band edges and the permittivity, and pydefect 0.10.1 for the correction", "known_error": "Seven anion vacancies' levels were 0.6 eV from measured ones on average; formation energies were 0.5 eV off for Schottky and Frenkel pairs, nearly all in halides, and a like calculation of neutral oxygen vacancies was 0.8 eV off."}, "notes": ["Charges from +1 to −3 were calculated, in a supercell of 72 atoms whose images lie 9.3 Å apart. There, at one mean-value k-point, away from Γ, VASP relaxed ten defect structures with PBEsol, and then, with r²SCAN, the best at each charge that the defect held. A relaxation stops, often at its first step in the second functional, once it is predicted to gain under 4 meV more in the first or 8 meV in the second, and that gain is counted. One that runs out of steps may have up to 50 meV left. The size correction (after Kumagai and Oba) uses a static permittivity of 12.3 to 14.9 by axis.", "Only the nearest neighbours are listed, so longer bonds may be left out. In such a compound of Bi, HSE06's gap may be too wide as well as too narrow, and the levels' depths err with it. The edges' error also passes into the formation energies of charged states, and of those with a shallow or localised carrier.", "The remaining notes are on the crystal's structure and ground state.", "With spin–orbit coupling a gap in r²SCAN is usually too narrow, so it needn't be nearer the real one than the gap without."], "caution": "Some of these results are doubtful; see the notes after them.", "structure": {"cell": {"a": 6.722, "c": 6.47}, "sites": [["Bi", "3a", 0.0393, 0.4331, 0], ["B", "3a", 0.017, 0.3965, 0.4506], ["B", "3a", 0.0237, 0.9035, 0.0018], ["O", "3a", 0.0375, 0.0946, 0.886], ["O", "3a", 0.149, 0.5914, 0.3149], ["O", "3a", 0.1529, 0.3528, 0.6007], ["O", "3a", 0.3108, 0.1089, 0.6404], ["F", "3a", 0.5763, 0.1445, 0.9025]], "relaxed_in": "r²SCAN", "starting_structure": "a measured one from the Crystallography Open Database"}, "values": {"host_band_gap_eV": 5.95, "stable_charges": [1], "further_charges_may_be_stable": true, "transition_levels": [], "formation_energy_with_fermi_level_at_valence_band_top_eV": {"+1": -2.74}, "formation_energy_with_fermi_level_in_mid_gap_eV": 0.23, "growth_for_these_energies": {"favours_the_defect": "most", "chemical_potentials_from_elements_at_0_K_eV": {"F": -3.58}, "in_equilibrium_with": ["elemental Bi", "solid BiB₃O₆ from the Materials Project"]}, "opposite_growth": {"chemical_potentials_from_elements_at_0_K_eV": {"F": -2.65}, "in_equilibrium_with": ["O₂ gas at 1000 K and 1 bar", "solid BiF₃ from the Materials Project", "solid B₂O₃ from the Materials Project"], "adds_to_formation_energy_eV": 0.93}}, "ground_state": {"method": "r²SCAN", "program": "our DFT code", "energy_above_hull_meV_per_atom": 0, "magnetic_order": "none"}, "notes_on_the_results": {"notes": ["Aligned by the mean electrostatic potential, HSE06's valence-band top lies 0.77 eV below r²SCAN's, and its conduction-band bottom 0.26 eV above r²SCAN's, whose gap is 4.92 eV with the supercell's settings. These values leave out spin–orbit coupling, which narrows the ground state's gap by 0.91 eV. Unless it is said below, a deep level stays put while those edges move, so its depth changes by that edge's shift.", "At a charge of +1, its nearest B (at first 1.44 Å away) moves about 0.4 Å outwards. At a charge of −1, its nearest B (at first 1.44 Å away) moves about 0.45 Å outwards. At a charge of −3, one Bi atom nearby moves 1.7 Å towards the site, and then has 1 B at 2.55 Å, 4 O at 2.55 to 3.05 Å, 2 F at 2.74 to 2.93 Å and 1 Bi at 3.10 Å.", "The following capture's numbers are only for information, and aren't settled, since the energy of one of its two charges isn't. At a charge of −1 the defect can capture a hole from the valence-band top, which frees 4.38 eV. The atoms then move, by 7.9 amu^½ Å in mass-weighted distance, and give 1.24 eV to phonons, so the emission peaks at 3.14 eV. Of that relaxation, 0.39 eV is the correction for the cell's size, mostly for the ions' polarisation beyond it. The motion and its forces are only those within the cell. By the forces that set off that motion, the phonons' mean energy is 42 meV, and so the Huang–Rhys factor is 30. That makes the band 0.54 eV wide at half its height in the cold, and 0.66 eV at 300 K. The two states' parabolas cross 2.0 eV up, which is the classical barrier to capture without light. Any error in HSE06's gap passes into these energies. This capture is at the level (0/−1), 4.38 eV above the valence-band top and 1.57 eV below the conduction-band bottom. That isn't among the levels above, since the state at a charge of 0 misses being stable by 0.20 eV where it comes nearest. In that state, with one unpaired electron and 69% of the atoms' spin on one Bi, its nearest B (at first 1.44 Å away) moves about 0.4 Å outwards.", "At a charge of −3 the defect has more electrons than its kind usually holds. The extra electrons may be trapped on the host's atoms beside it, and no run shows whether they would be lower if trapped far away.", "At a charge of −1, but for the move of the conduction-band bottom to HSE06's, electrons are bound hardly more deeply than in the perfect crystal, if at all, and may lie on the host. So that charge isn't counted. At a charge of −3, but for the move of the conduction-band bottom to HSE06's, electrons are bound hardly more deeply than in the perfect crystal, if at all, and may lie on the host. So that charge isn't counted. Whether a charge more negative than +1 is stable isn't known, since that turns on an energy that this method can't give.", "These numbers aren't settled, and are only for information. With the Fermi level at the valence-band top, the formation energy came out at 2.03 eV at a charge of 0, 6.41 eV at −1, 11.46 eV at −2 and 16.35 eV at −3. Counted from the valence-band top, the runs put the level (+1/−1) at 4.58 eV and the level (−1/−3) at 4.97 eV.", "F₂ and O₂ are taken as no richer than at 1000 K and 1 bar, and all else is at 0 K. With the Fermi level less than 2.74 eV above the valence-band top its energy is below zero, so it would form until it had pushed the Fermi level back.", "The remaining notes are on the crystal's structure and ground state.", "Without spin–orbit coupling, a wide gap in r²SCAN of an oxide of Bi is typically within about 10% of the measured edge of absorption."]}, "run_times": {"this_property": ["Our DFT code, r²SCAN single point (24 atoms, 4×4×4 k-mesh): 18 s on 4 vCPUs (AMD EPYC).", "Our DFT code, HSE06 single point with band energies (24 atoms, 3×3×3 k-mesh, bands at 4 k-points): 93 s on 16 vCPUs (AMD EPYC).", "Our DFT code, r²SCAN single point with band energies (24 atoms, 96 k-points, bands at 4 k-points): 23 s on 4 vCPUs (AMD EPYC).", "Our DFT code, r²SCAN DFPT Γ-point phonons, permittivity and Born charges with their ground state (24 atoms, 4×4×4 k-mesh, further k-points of its own for the field's response): 48 s on 16 vCPUs (AMD EPYC).", "pydefect, finite-size charge corrections, 12 runs: 2 to 4 s each on 4 vCPUs (AMD EPYC), summing to 35 s.", "Its runs, timed or not, include those on the perfect crystal, and any on an element, but not those behind its hull of competing phases."]}}